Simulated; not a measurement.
{"formula": "TlB3O6", "space_group": "C2", "property": "relaxed structure and formation energy", "method": {"name": "r²SCAN", "program": "our DFT code", "known_error": "On oxides and halides in our tests, it missed measured formation enthalpies by 0.07 eV per atom and volumes by 1% on average. Its competing phases and elements may have used any of our builds. Put on one zero, their energies agreed within 0.13 meV per atom in nine of ten, but about one magnetic run in fifty ended in another state."}, "notes": ["A learned potential took the relaxation's first steps, and DFT finished it. No distortion of lower symmetry was looked for, except any that an order of spins or orbitals brings, so the crystal may be unstable against one.", "The values with spin–orbit coupling rest on a further run, with no atom moved. All the others leave it out. In our tests on six compounds, our DFT code and VASP differed by 0.01 eV per atom on average in the coupling's effect on the formation energy.", "The hull is built from a list of measured and predicted phases of these elements, in the same method. Most of those were relaxed by a learned potential and then loosely by DFT, which in a few left the potential's cell as it was.", "Without spin–orbit coupling, which lowers free atoms of Tl, Pb, Bi and Po, the cohesive energy is too high.", "A label such as B1 counts that element's sites, in the structure's order.", "The formation energy is relative to hcp Tl, α-rhombohedral B and O₂ molecules.", "Our list of phases has no other structure of this formula, so none was compared.", "The gap in r²SCAN is typically 20 to 30% too narrow, by our tests."], "structure": {"cell": {"a": 6.329, "b": 5.948, "c": 6.69, "beta": 95.59}, "sites": [["Tl", "2a", 0, 0, 0], ["B", "2b", 0, 0.8701, 0.5], ["B", "4c", 0.2219, 0.1793, 0.6985], ["O", "4c", 0.0624, 0.0165, 0.6762], ["O", "4c", 0.1772, 0.7338, 0.4602], ["O", "4c", 0.2472, 0.2566, 0.8937]], "relaxed_in": "r²SCAN", "before_relaxation": {"source": "a calculated one, made by putting other elements into a structure from the Materials Project or the Crystallography Open Database and relaxing it with the learned potential PET-OMat", "space_group": "C2", "cell": {"a": 6.666, "b": 5.743, "c": 6.816, "beta": 92.15}, "sites": [["Tl", "2a", 0, 0, 0], ["B", "2b", 0, 0.9044, 0.5], ["B", "4c", 0.2219, 0.2061, 0.6997], ["O", "4c", 0.0554, 0.0568, 0.673], ["O", "4c", 0.1696, 0.7619, 0.4547], ["O", "4c", 0.2472, 0.2693, 0.8959]]}}, "values": {"formation_energy_eV_per_atom": -2.094, "energy_above_hull_meV_per_atom": 30, "cohesive_energy_eV_per_atom": 5.86, "band_gap_eV": 2.26, "gap_is_direct": false, "least_direct_gap_eV": 2.49, "density_g_per_cm3": 4.41, "volume_Å3_per_atom": 12.53, "magnetic_order": "none", "formation_energy_with_spin_orbit_eV_per_atom": -2.082, "band_gap_with_spin_orbit_eV": 2.27, "least_direct_gap_with_spin_orbit_eV": 2.51, "dimensions_of_bonding": 3, "is_polar": true, "nearest_neighbours_Å": {"B–O": 1.33, "Tl–O": 2.22}, "neighbours": {"Tl": "6 O (2 at 2.22, 2 at 2.24 and 2 at 2.35 Å)", "B1": "4 O (2 at 1.43 and 2 at 1.49 Å)", "B2": "3 O (1 at 1.33, 1 at 1.38 and 1 at 1.40 Å)", "O1": "2 B at 1.40 and 1.49 Å (129° apart) and 1 Tl at 2.24 Å", "O2": "2 B at 1.33 and 1.43 Å (137° apart)", "O3": "1 B at 1.38 Å and 2 Tl at 2.22 and 2.35 Å"}, "lowest_mixture_of_other_formulas": [{"formula": "B2O3", "space_group": "P3_121", "share_of_atoms": 0.5, "formation_energy_eV_per_atom": -2.544, "structure_is_from": "the Materials Project"}, {"formula": "TlBO3", "space_group": "R-3c", "share_of_atoms": 0.5, "formation_energy_eV_per_atom": -1.704, "structure_is_by_analogy": true}], "energy_above_that_mixture_meV_per_atom": 30}, "notes_on_the_results": {"notes": ["Through its 6 O, Tl shares edges with 2 B, and corners with 4 Tl (Tl–O–Tl 144°) and 4 B. Through its 4 O, B1 shares corners with 2 Tl and 4 B (B–O–B 129 to 137°). Through its 3 O, B2 shares an edge with 1 Tl, and corners with 1 Tl and 2 B (B–O–B 129 to 137°).", "No moments survive from a start with parallel spins.", "The band gap is indirect, from the zone-boundary point k = (1, 0, 0) to Γ. The least direct gap lies at Γ. Here k is in the reciprocal axes of the conventional cell."]}, "run_times": {"relaxation_and_ground_state": ["The learned potential PET-MAD, first guess at the structure, which DFT may not use (10 atoms): 13 s on 4 vCPUs (Intel Xeon).", "Our DFT code, r²SCAN single point, 3 runs (10 atoms): from 5 s (48 k-points) to 25 s (324 k-points) on 4 vCPUs (Intel Xeon), summing to 43 s.", "Our DFT code, r²SCAN relaxation (10 atoms, 72 k-points, 7 steps): 13 s on 4 vCPUs (Intel Xeon).", "Our DFT code, r²SCAN single point with band energies, 2 runs (10 atoms, 72 k-points): 6 s (bands at 10 k-points) and 15 s (bands at 143 k-points) on 4 vCPUs (Intel Xeon).", "Our DFT code, r²SCAN+SOC single point with band energies (10 atoms, 48 k-points, bands at 12 k-points): 8 s on 16 vCPUs (Intel Xeon).", "Together these used 8.1 vCPU-minutes."]}}